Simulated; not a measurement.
{"formula": "NaAg2CuCl6", "space_group": "P1", "property": "Bader charges", "method": {"name": "r²SCAN+U (U = 3 eV on Cu), with Bader's analysis of the density", "program": "our DFT code", "known_error": "In our tests on over 100 crystals, our DFT code's and VASP's mean charges of an element differed by 0.01 e in the median, and by about 0.3 e at most, in perchlorates, where our DFT code's match a calculation with all the electrons."}, "notes": ["Sites are numbered by element in the order of the structure's list, and are given only where an element's atoms differ by 0.05 e or more.", "A Bader charge is not an oxidation state: in a salt it's usually smaller, and in an alloy it also counts how the atoms share the space.", "Our own script averages the atoms' charges, and gives any maximum of the density on a bond between two like atoms of a non-metal or metalloid to those atoms.", "The remaining notes are on the crystal's structure and ground state.", "In our tests on five chlorides and bromides, the gap in r²SCAN with a U was up to 1.5 eV too narrow.", "r²SCAN+U can choose the wrong magnetic order, or give one to a crystal that really has none.", "Where Cu is beyond divalent, the gap and the moments can be false: r²SCAN with a U gave both to LaCuO₃, whose films are paramagnetic metals (Wang et al., arXiv:2504.07369, 2025)."], "structure": {"cell": {"a": 6.441, "b": 6.509, "c": 6.941, "alpha": 62.71, "beta": 88.66, "gamma": 65.59}, "sites": [["Na", "1a", 0, 0, 0], ["Ag", "1a", 0.2974, 0.3985, 0.8924], ["Ag", "1a", 0.8035, 0.3859, 0.4249], ["Cu", "1a", 0.4789, 0.0228, 0.4634], ["Cl", "1a", 0.0681, 0.5051, 0.1848], ["Cl", "1a", 0.2653, 0.8681, 0.7014], ["Cl", "1a", 0.4075, 0.8907, 0.229], ["Cl", "1a", 0.578, 0.1722, 0.6799], ["Cl", "1a", 0.6817, 0.2127, 0.2141], ["Cl", "1a", 0.9019, 0.5102, 0.6828]], "relaxed_in": "r²SCAN+U (U = 3 eV on Cu)", "starting_structure": "a calculated one from the Alexandria database"}, "values": {"mean_charges_e": {"Na": 0.89, "Ag": 0.75, "Cu": 1.02, "Cl": -0.57}, "charges_of_unlike_sites_e": {"Ag1": 0.71, "Ag2": 0.8, "Cl1": -0.58, "Cl2": -0.59, "Cl3": -0.6, "Cl4": -0.53, "Cl5": -0.54, "Cl6": -0.57}, "mean_basin_volumes_Å3": {"Na": 9.4, "Ag": 18.3, "Cu": 11.4, "Cl": 28.7}}, "ground_state": {"method": "r²SCAN+U", "program": "our DFT code", "energy_above_hull_meV_per_atom": 36, "magnetic_order": "antiferromagnetic"}, "run_times": {"this_property": ["Our DFT code, r²SCAN+U single point with Bader charges (20 atoms, 224 k-points, spin-polarised): 3.8 min on 16 vCPUs (Intel Xeon)."]}}